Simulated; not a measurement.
{"formula": "HgP2", "space_group": "Pna2_1", "property": "self-trapping of a carrier as a small polaron", "of": {"carrier": "electron"}, "method": {"name": "r²SCAN supercell at one k-point, searched from several distortions in PBEsol, with the carrier's self-interaction avoided by taking its energy from an orbital of the distorted, neutral cell and its forces from a run with a twentieth of it", "program": "VASP 6.6.1, with our DFT code for the permittivities", "known_error": "In 34 cases in oxides and halides, of which only three were free holes, it agreed with measurement on whether a carrier traps itself."}, "notes": ["A starting distortion around a single atom was calculated for Hg, and for no other element.", "The values leave out spin–orbit coupling.", "The remaining notes are on the crystal's structure and ground state.", "The gap in r²SCAN is typically 20 to 30% too narrow, by our tests."], "values": {"trapping_energy_eV": 0.0}, "structure": {"cell": {"a": 9.863, "b": 5.447, "c": 5.154}, "sites": [["Hg", "4a", 0.1582, 0.1092, 0], ["P", "4a", 0.0082, 0.7289, 0.1547], ["P", "4a", 0.1195, 0.437, 0.3492]], "relaxed_in": "r²SCAN", "starting_structure": "a calculated one from the Open Quantum Materials Database"}, "ground_state": {"method": "r²SCAN", "program": "our DFT code", "energy_above_hull_meV_per_atom": 0, "magnetic_order": "none"}, "notes_on_the_results": {"notes": ["The supercell has 48 atoms, and its images lie 10.9 Å apart. In that cell, at one mean-value k-point, away from Γ, VASP relaxed three starting distortions with PBEsol, in which none bound the electron, and then the likeliest of them with r²SCAN. In r²SCAN, at that k-point, the undistorted cell's lowest empty orbital is 57% on P and 43% on Hg, counting only what lies within spheres about the atoms, which would miss much of it if it is s-like.", "No self-trapped electron was found. From the likeliest starting structure it spread too far to count as localised in both functionals, even when the forces that it exerts on the atoms were artificially increased. So the trapping energy is given as 0. A large polaron, wider than the cell, isn't ruled out."]}, "run_times": {"this_property": ["Our DFT code, r²SCAN single point (12 atoms, 36 k-points): 10 s on 4 vCPUs (AMD EPYC).", "Our DFT code, r²SCAN DFPT Γ-point phonons, permittivity and Born charges with their ground state (12 atoms, 72 k-points, 196-point k-mesh for the density and further k-points of its own for the field's response): 87 s on 16 vCPUs (AMD EPYC)."]}}